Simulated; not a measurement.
{"formula": "Ba8Sb5Cl", "space_group": "I-4", "property": "band gap", "method": {"name": "HSE06, without phonons or spin–orbit coupling, but for the values that name the coupling", "program": "dft", "known_error": "In our tests on 150 semiconductors to which it gave 1 to 4 eV, HSE06 missed the measured gap by 0.3 eV on average, and was up to about 1 eV too narrow in ionic ones."}, "notes": ["The change that spin–orbit coupling makes to the gap is from HSE06 made self-consistent with it.", "In our tests on 16 gaps under 4 eV, HSE06 with the coupling was 0.2 eV narrower than measured on average, and it can be 1 eV narrower in an ionic crystal."], "structure": {"cell": {"a": 10.369, "c": 10.441}, "sites": [["Ba", "8g", 0.0727, 0.1771, 0.301], ["Ba", "8g", 0.074, 0.3175, 0.9357], ["Sb", "2a", 0, 0, 0], ["Sb", "8g", 0.1279, 0.2482, 0.6206], ["Cl", "2c", 0, 0.5, 0.25]], "relaxed_in": "r²SCAN+rVV10", "starting_structure": "a calculated one from the Alexandria database"}, "values": {"band_gap_eV": 1.43, "gap_type": "direct", "valence_top_at": "Γ", "conduction_bottom_at": "Γ", "least_direct_gap_eV": 1.43, "band_gap_with_spin_orbit_eV": 1.25, "least_direct_gap_with_spin_orbit_eV": 1.25}, "ground_state": {"method": "r²SCAN+rVV10", "program": "dft", "energy_above_hull_meV_per_atom": 17, "band_gap_eV": 1.16, "band_gap_with_spin_orbit_eV": 1.01, "magnetic_order": "none"}, "run_times": {"this_property": ["HSE06 single point with band energies (14 atoms, 3×3×3 k-mesh, bands at 4 k-points): 57 s on 16 vCPUs (Intel Xeon).", "HSE06 single point (14 atoms, 2×2×2 k-mesh): 25 s on 16 vCPUs (Intel Xeon).", "HSE06+SOC single point (14 atoms, 2×2×2 k-mesh): 59 s on 16 vCPUs (AMD EPYC).", "Together these used 38 vCPU-minutes."]}}